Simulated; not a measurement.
{"formula": "YCu4In", "space_group": "F-43m", "property": "phonon-limited electrical resistivity", "method": {"name": "An attempt at harmonic phonons and their coupling to the electrons by linear response in r²SCAN, without spin–orbit coupling, and then at the Boltzmann equation, whose result our own script scales to the converged plasma energy", "program": "dft"}, "notes": ["The DFT code relaxed the crystal again in r²SCAN, where its volume is the same. Linear response gave its harmonic phonons and their coupling to the electrons, on a mesh that stands for a supercell 12 Å wide. The electrons' smearing of 0.4 eV, with which the phonons were calculated, can hide a weak charge-density wave. For the sums over the Fermi surface, the phonons and their coupling were interpolated onto a much denser mesh."], "caution": "Some of these results are doubtful; see the notes after them.", "values": {"resistivity_300K_microohm_cm": null}, "structure": {"cell": {"a": 7.178}, "sites": [["Y", "4a", 0, 0, 0], ["Cu", "16e", 0.6246, 0.6246, 0.6246], ["In", "4c", 0.25, 0.25, 0.25]], "relaxed_in": "r²SCAN", "starting_structure": "a calculated one from the Materials Project"}, "ground_state": {"method": "r²SCAN", "program": "dft", "energy_above_hull_meV_per_atom": 0, "magnetic_order": "none"}, "notes_on_the_results": {"notes": ["No value is given. It is a semimetal or a poor metal, with a plasma energy of 0.8 eV in r²SCAN, whose few carriers depend too much on the functional and the mesh.", "The run's numbers follow all the same. They may be far off.", "By the Boltzmann equation, phonons give a perfect crystal 39.3 μΩ cm at 300 K.", "Carriers, in r²SCAN: a plasma energy of 0.85 eV, 0.04 states per eV per atom at the Fermi level, and a root mean square speed of 0.31 × 10⁶ m/s.", "Scattering: λ = 0.04, and λ_tr = 0.04 with each collision counted by how much it turns the current. Half of λ_tr comes from phonons under 13.0 meV. The lifetime, by Drude's formula, is 173 fs.", "In μΩ cm, the resistivity is 1207 λ_tr over the square of the plasma energy in eV, times 0.97 for how fully 300 K excites the phonons, and times 0.59 for the rest: the current favours the states that scatter least, and the bands change within kT of the Fermi level. With only the temperature and the phonons' excitation changed, as in Ziman's formula, it rises by 0.350% per K at 300 K, and falls to 7.4 μΩ cm at 77 K, where that formula errs high. Half of the resistivity at 77 K comes from phonons under 9.7 meV.", "The mean free path, weighted by the current, is 137 nm. A square wire 8 nm wide along an edge of the cubic cell would have 337 μΩ cm, if its walls scatter every electron diffusely. Wires in other directions may differ: in our two tests on cubic metals, they gave up to 7% more in NiAl, and about twice as much in ReO₃.", "By Drude's formula, the resistivity is scaled from the plasma energy on the Fermi surface's mesh to the converged one. The mean free path isn't scaled, and its change with the mesh isn't given. With an eighth of the points on the mesh for the Fermi surface, the resistivity comes out 14% higher, and the wire's differs by 15%. That is usually mostly the coarser mesh's own error, and no error bar. The full mesh's density of states is within 3% of the converged one. The phonons' own mesh wasn't refined. At q = (0.5, 0.5, 0.5) in the reciprocal axes of the cell that is given, where a distortion would double the primitive cell, the phonons are merely interpolated, so an instability there could be missed.", "The remaining notes are on the crystal's structure and ground state.", "The ground state's bands, in r²SCAN, touch or overlap only slightly, and that functional can close a real gap."], "on_the_method": {"known_error": "In our tests it gave 0.35 to 1.6 times the measured resistivities of 37 compounds, and typically 0.85 times. Those runs had passed the checks that this one failed."}}, "run_times": {"this_property": ["r²SCAN single point, 2 runs (6 atoms): 9 s (5×5×5 k-mesh) and 11 s (1,024 k-points) on 4 vCPUs (AMD EPYC).", "r²SCAN relaxation, 2 runs (6 atoms, 4 steps): 8 s (6×6×6 k-mesh) and 10 s (432 k-points) on 4 vCPUs (AMD EPYC).", "r²SCAN DFPT electron–phonon coupling with its ground state, Boltzmann resistivity and Eliashberg equations (6 atoms, 432 k-points, 16-point q-mesh, 8,192-point fine k- and q-mesh): 37 min on 16 vCPUs (AMD EPYC).", "Together these used 9.8 vCPU-hours."]}}